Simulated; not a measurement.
{"formula": "Zr4TiZn", "space_group": "P4/mmm", "property": "relaxed structure and formation energy", "method": {"name": "r²SCAN", "program": "dft", "known_error": "On alloys and other crystals with few anions or none in our tests, it missed measured formation enthalpies by 0.05 eV per atom and volumes by 1.5% on average. Its competing phases and elements may have used any of our builds. Put on one zero, their energies agreed within 0.13 meV per atom in nine of ten, but about one magnetic run in fifty ended in another state."}, "notes": ["A learned potential took the relaxation's first steps, and DFT finished it. No distortion of lower symmetry was looked for, except any that an order of spins or orbitals brings, so the crystal may be unstable against one.", "The hull is built from a list of measured and predicted phases of these elements, in the same method. Most of those were relaxed by a learned potential and then loosely by DFT, which in a few left the potential's cell as it was.", "In our tests the cohesive energies of 22 transition metals missed by 0.4 eV per atom on average, and a compound carries its elements' errors in proportion.", "The states at the Fermi level are averaged over about 0.1 eV.", "A label such as Zr1 counts that element's sites, in the structure's order.", "The formation energy is relative to ω-Zr (lower in r²SCAN than its usual form), ω-Ti (lower in r²SCAN than its usual form) and hcp Zn.", "Our list of phases has no other structure of this formula, so none was compared.", "r²SCAN can give a metal moments that are too large, or that the real one lacks, and can choose the wrong order."], "caution": "Some of these results are doubtful; see the notes after them.", "values": {"formation_energy_eV_per_atom": -0.063, "energy_above_hull_meV_per_atom": 44, "cohesive_energy_eV_per_atom": 4.88, "band_gap_eV": 0.0, "states_at_fermi_level_per_eV_per_atom": 1.01, "unenhanced_sommerfeld_coefficient_mJ_per_K2_per_mol_of_atoms": 2.39, "density_g_per_cm3": 6.32, "volume_Å3_per_atom": 20.94, "magnetic_order": "antiferromagnetic", "kind_of_order_is_decided_in_this_method": true, "net_moment_μB_per_formula_unit": 0.0, "dimensions_of_bonding": 3, "is_polar": false, "nearest_neighbours_Å": {"Zr–Zn": 2.91, "Zr–Ti": 2.99}, "neighbours": {"Zr1": "4 Zn at 2.91 Å and 9 Zr (4 at 3.16, 4 at 3.33 and 1 at 3.43 Å)", "Zr2": "4 Ti at 2.99 Å and 9 Zr (4 at 3.16, 4 at 3.33 and 1 at 3.68 Å)", "Ti": "8 Zr at 2.99 Å and 4 Ti at 3.33 Å [distorted cuboctahedron]", "Zn": "8 Zr at 2.91 Å and 4 Zn at 3.33 Å"}, "lowest_mixture_of_other_formulas": [{"formula": "Zr", "share_of_atoms": 0.5}, {"formula": "ZrZn", "space_group": "Pm-3m", "share_of_atoms": 0.333, "formation_energy_eV_per_atom": -0.322, "structure_is_from": "the Materials Project"}, {"formula": "Ti", "share_of_atoms": 0.167}], "energy_above_that_mixture_meV_per_atom": 44}, "structure": {"cell": {"a": 3.334, "c": 11.307}, "sites": [["Zr", "2g", 0, 0, 0.3484], ["Zr", "2h", 0.5, 0.5, 0.1626], ["Ti", "1a", 0, 0, 0], ["Zn", "1d", 0.5, 0.5, 0.5]], "relaxed_in": "r²SCAN", "before_relaxation": {"source": "a calculated one from the Alexandria database", "space_group": "P4/mmm", "cell": {"a": 3.128, "c": 12.763}, "sites": [["Zr", "2g", 0, 0, 0.3464], ["Zr", "2h", 0.5, 0.5, 0.1628], ["Ti", "1a", 0, 0, 0], ["Zn", "1d", 0.5, 0.5, 0.5]]}}, "notes_on_the_results": {"notes": ["The crystal's relaxation moved far from the starting structure."]}, "run_times": {"relaxation_and_ground_state": ["The learned potential PET-MAD, first guess at the structure, which DFT may not use (6 atoms): 15 s on 4 vCPUs (Intel Xeon).", "r²SCAN single point, 30 runs: from 5 s (6 atoms, 256 k-points, light settings) to 30 s (12 atoms, 128 k-points, spin-polarised, light settings) on 4 vCPUs, summing to 6.7 min.", "r²SCAN single point, 2 runs (12 atoms, 384 k-points, spin-polarised): 16 to 26 s each on 16 vCPUs (Intel Xeon).", "r²SCAN relaxation, 8 runs (spin-polarised): from 7 s (6 atoms, 288 k-points, 4 steps) to 57 s (12 atoms, 144 k-points, 10 steps) on 16 vCPUs, summing to 3.1 min.", "r²SCAN single point with band energies (12 atoms, 384 k-points, bands at 101 k-points, spin-polarised): 42 s on 16 vCPUs (Intel Xeon).", "Together these used 1.7 vCPU-hours."]}}